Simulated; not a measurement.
{"title": "Selective deposition: binding and first reactions of Hf(NMe₂)₄ [tetrakis(dimethylamido)hafnium] on methylated amorphous SiO₂ (a model of SiOCH), with 2.8 Si–CH₃ and 1.4 OH per nm²", "notation": "A star marks what is bound to the surface. NMe₂ is dimethylamido.", "series": [{"series": "Selective deposition: Hf(NMe₂)₄ [tetrakis(dimethylamido)hafnium] on each surface", "what_changes": "the surface"}, {"series": "Selective deposition: each precursor on methylated amorphous SiO₂ (a model of SiOCH), with 2.8 Si–CH₃ and 1.4 OH per nm²", "what_changes": "the precursor"}], "method": {"slab": "The slab was cut from a glass that the learned potential PET-MAD-S 1.6 quenched from the melt, and that r²SCAN+rVV10 relaxed to zero stress. Its lower part is held, and the cut bonds there are capped with H or OH. That potential chose which silanols to condense, and CH₃ then took the place of four of the six OH that were left. One OH lies in the open, and the other is sheltered, on a Si that also bears a CH₃. r²SCAN+rVV10 relaxed that, and found none of a learned potential's annealed forms lower. For this record DFT relaxed all but the 34 held atoms of the slab's 109 (Si₂₉C₄H₂₀O₅₆), in a periodic cell of 12.05 by 12.04 Å at 91° (1.45 nm²) that is 32.5 Å high.", "dft": "Plane-wave PAW DFT, with a cutoff of 540 eV (around which the plane waves fade out), the Γ point alone, Gaussian smearing of 0.01 eV and a dipole correction. Each gas is one molecule in a box, at the same cutoff. Structures were converged on r²SCAN+rVV10's own forces, to 0.03 eV/Å unless a doubt says otherwise, by our optimiser, in which a learned potential only chooses the next point. Each energy is then a single point with a search for lower electronic states, magnetic ones included. The values in HSE06-D3(BJ), optB88-vdW, rev-vdW-DF2 and ωB97M-V are such single points on r²SCAN+rVV10's structures, and not those methods' own minima or saddles.", "search_for_poses": "Poses of the whole molecule were proposed by the learned potential PET-MAD-S 1.6.0 and another learned potential, from 240 starts and by brief heating. DFT relaxed 7 of the lowest. The bound state is the lowest that stayed whole, of those and of the reactions' own starts, and a lower one may exist.", "search_for_reactions": "The sorts of reaction were chosen by rule, from the molecule's groups and the face's sites. Each was searched with the potential PET-MAD (PET-MAD-S 1.6, learned from r²SCAN without spin), with D3(BJ) added, from many docked starts at a few sites of each kind and from the lowest poses, by climbing from half-made bonds and by driving them. A second search with a learned potential proposed further paths. DFT followed the likeliest paths of the likeliest sorts, going by their tops and by how firmly their products are held. A product is its own path's, and a lower one may lie at another site. No barrier was searched for between the gas, the bound state and a path's own start. A lower path, or another reaction altogether, may exist.", "warnings": "The optimiser's points go through the program's interface for dynamics, which can warn of a trajectory's energy whenever the search jumps to an unrelated structure. A real change of electronic state at a given structure shows against its single point, and is then listed as a doubt.", "states": "All of these are r²SCAN+rVV10's, unless a key names another method. An atom's number is its place in the cell, and a bonded neighbour is any atom within about 1.3 times the sum of the covalent radii, which at a saddle can be a mere contact. Energies count from the surface before the step, with any arriving gas far away. An imaginary wavenumber is from DFT's curvature along a direction that the optimiser's model gave, so its size is a lower limit. A slab's gap and edges are those of the whole thin slab at its k-points, surface states and underside included, so they aren't the material's own. Where a molecule has no bound empty level, its LUMO is a state of its box. The dipole is the whole cell's, and is positive where its positive end is on top. Positions are those of the molecule and the atoms that hold it, with the vacuum along +z."}, "known_errors": ["This method's transition states missed our check against measurements: r²SCAN+rVV10 put 18 of 19, mostly of small molecules on silicon and metals, lower against the gas than experiments do, and was off by 0.38 eV on average (76% of their mean size, or 3.7 decades in a rate at 250 °C), and rev-vdW-DF2 by 0.30 eV (59%). A second check judged r²SCAN+rVV10's mean errors by pass marks that we fixed beforehand. Its measurements are mostly of small molecules, and its desorptions mostly of weakly bound ones, near 200 K. The 55 free-energy barriers to desorption from metals were 22% off, mostly too high, which passes, but is no better than guessing one value for all (rev-vdW-DF2 was 30% off, mostly too low, and misses). Without Au and Ag r²SCAN+rVV10's error is 32%, which would miss. The 31 on bare oxides and graphite were 18% off, which passes (rev-vdW-DF2 was 29% off, and misses). The 20 prefactors of desorption were 1.5 decades off, mostly too high, which only just passes, but is no better than guessing one value for all. The 16 free-energy barriers to a first reaction on metals were 26% off, mostly too low, which misses (rev-vdW-DF2 was 26% off, mostly too low, and misses). The 14 free-energy barriers to a layer's decomposition on metals were 51% off, mostly too high, which misses, and is no better than guessing one value for all (rev-vdW-DF2 was 50% off, and misses). The worst was four times too high, in a perfect layer that left its fragments no free site, and 3 more layers gave no value. The 10 chances that a precursor reacts at a collision were 4.2 decades off, too high in 8, which misses, and is no better than guessing one value for all (rev-vdW-DF2 was 4.0 decades off, too high in 8, and misses). About half of those references are our estimates from the dose that saturates a face, whereas the calculation is for its best site. The 12 chances that H₂ or CH₄ reacts at a collision with a metal were 1.6 decades off, too high in 12, which passes (rev-vdW-DF2 was 1.0 decades off, too high in 10, and passes). The 43 full layers' densities were 27% off, which misses. On metals the outcome was right for 42 of 43 molecules that react on heating, and 18 of 27 that leave whole, which misses. Another 5 of its slowest cases hadn't ended. No rate was checked for a precursor of Mo, Ru or Hf, on a native oxide, or for any precursor on a layer.", "In r²SCAN+rVV10, 39 bound states moved by 0.02 eV on average (1% of the binding), and by 0.2 eV at most. The tops of 34 fastest reactions moved by 0.11 eV (11% of the barrier): four were lower by 0.1 to 0.5 eV, and three were higher, the worst by 0.8 and 1.2 eV. Once a slower reaction's top fell by 0.5 eV, which made it the fastest. Both searches share their potentials and their rules for sites, so they can miss the same path.", "Outside the rates, energies are electronic ones, extrapolated to no smearing, with no zero-point, thermal or entropy terms and no spin–orbit coupling. They hold for this slab and coverage, and the slab's size wasn't varied for this case.", "The face is one ideal slab, without steps, defects or impurities other than any that its description names, and it carries one such molecule in each cell.", "These are calculated steps on ideal slabs, and no forecast of whether or where a film grows, even where the methods agree. A rule that we built on such steps called 22 of 50 published cases of selective deposition rightly (44%), where always saying “no selectivity” gets 25.", "The SiOCH slab may not be in its lowest form. "], "doubts": ["This is one patch of 1.5 nm² of one glass, whose sites differ from each other and from other patches'. It has strained small rings, and hollows about 5 Å deep. Its methyls are all on top, where a real low-k film also has them inside, and often pores."], "binding": {"value": {"quantity": "adsorption energy, which is negative where it binds. With its sign turned it's the barrier to desorption, if none lies in the way of adsorption", "eV": {"r²SCAN+rVV10": -1.24, "HSE06-D3(BJ)": -1.23, "optB88-vdW": -1.37, "rev-vdW-DF2": -1.01, "ωB97M-V": -1.37}, "agreement": "The slab's 5 methods with dispersion agree on the sign, and span 0.36 eV, or 29% of r²SCAN+rVV10's value."}, "relaxed_poses_above_the_lowest_in_r²SCAN+rVV10_eV": "0.00 (it reacted), 0.08 (it reacted), 0.11 (it reacted), 1.17, 1.17, 1.17, 1.43. These are the relaxations' own energies, before any search for a lower magnetic state.", "held_by": "1 bond between its Hf and the face's O and 1 bond between its N and the face's Si", "shortest_distances_Å": {"its Hf to the face's O": 2.18, "its N to the face's Si": 1.95}, "its_most_stretched_bond": "Hf–N, by 14%", "states": {"the surface alone": {"bonded_neighbours_Å": {"Si71": "O78 1.61, O106 1.62, O65 1.62, O66 1.65", "O106": "H107 0.96, Si71 1.62"}, "bader_charges_e": {"Si71": 3.35, "O106": -1.43}, "gap_eV": {"r²SCAN+rVV10": 6.29, "HSE06-D3(BJ)": 7.33}, "band_edges_from_the_vacuum_eV": {"r²SCAN+rVV10": {"highest_filled": -7.73, "lowest_empty": -1.43}, "HSE06-D3(BJ)": {"highest_filled": -8.57, "lowest_empty": -1.24}}, "dipole_e_Å": -0.13}, "the free molecule": {"bonded_neighbours_Å": {"Hf110": "N112 2.03, N130 2.03, N139 2.04, N121 2.04", "N130": "C129 1.44, C131 1.45, Hf110 2.03"}, "bader_charges_e": {"Hf110": 2.4, "N130": -1.27}, "homo_lumo_gap_eV": {"r²SCAN+rVV10": 4.44, "HSE06-D3(BJ)": 4.79}}, "the bound molecule": {"bonded_neighbours_Å": {"Si71": "O78 1.66, O66 1.68, O65 1.71, O106 1.74, N130 1.95", "O106": "H107 0.96, Si71 1.74, Hf110 2.18", "Hf110": "N139 2.03, N112 2.04, N121 2.04, N130 2.32, O106 2.18", "N130": "C131 1.47, C129 1.48, Si71 1.95, Hf110 2.32"}, "bader_charges_e": {"Si71": 3.33, "O106": -1.41, "Hf110": 2.45, "N130": -1.39, "sum over the atoms from the gas": 0.03}, "gap_eV": {"r²SCAN+rVV10": 3.54, "HSE06-D3(BJ)": 4.35}, "dipole_e_Å": 0.21}}, "vibrations": {"method": "r²SCAN+rVV10, harmonic, with imaginary wavenumbers written as negative", "moving_atoms": "C8H25HfN4OSi", "zero_point_energy_less_the_reactants_eV": 0.16, "wavenumbers_per_cm": [3786, 3138, 3091, 3090, 3081, 3077, 3077, 3076, 3061, 3057, 3041, 3016, 3002, 2971, 2966, 2965, 2961, 2954, 2951, 2932, 2926, 2925, 2918, 2911, 2909, 1514, 1509, 1508, 1506, 1494, 1492, 1489, 1488, 1483, 1481, 1477, 1475, 1471, 1467, 1462, 1460, 1457, 1454, 1453, 1449, 1432, 1428, 1426, 1423, 1281, 1272, 1270, 1247, 1178, 1175, 1171, 1163, 1151, 1151, 1147, 1144, 1106, 1102, 1100, 1095, 1084, 1074, 1073, 1048, 1017, 985, 966, 963, 928, 725, 655, 622, 549, 541, 534, 529, 517, 503, 481, 402, 353, 334, 327, 325, 315, 298, 296, 291, 282, 270, 260, 242, 229, 225, 216, 212, 209, 201, 192, 189, 165, 157, 138, 112, 107, 95, 84, 79, 75, 68, 58, 53, 35, 21, 19]}, "positions_Å": "O65 10.57 1.76 13.43; O66 10.61 -0.73 13.95; Si71 10.40 0.72 14.77; O78 8.87 1.28 15.09; O106 11.86 1.45 15.36; H107 12.29 2.06 14.75; Hf110 12.15 1.28 17.52; C111 14.07 -0.85 18.73; N112 12.85 -0.08 18.88; C113 12.04 -0.58 19.96; H114 14.64 -0.85 19.67; H115 13.86 -1.90 18.48; H116 14.70 -0.42 17.95; H117 11.72 -1.63 19.81; H118 11.13 0.02 20.09; H119 12.59 -0.56 20.91; C120 14.82 1.95 15.87; N121 13.98 2.05 17.05; C122 14.66 2.79 18.09; H123 15.79 1.50 16.10; H124 14.36 1.31 15.11; H125 15.02 2.93 15.41; H126 14.04 2.87 18.99; H127 14.91 3.81 17.77; H128 15.61 2.30 18.39; C129 11.18 -1.43 16.51; N130 10.55 -0.09 16.54; C131 9.35 -0.17 17.40; H132 11.35 -1.79 17.53; H133 12.15 -1.38 16.01; H134 10.57 -2.15 15.98; H135 8.91 0.81 17.54; H136 8.59 -0.82 16.96; H137 9.63 -0.58 18.37; C138 11.39 2.95 20.07; N139 11.11 2.56 18.71; C140 9.94 3.22 18.18; H141 12.24 2.39 20.46; H142 11.62 4.02 20.15; H143 10.53 2.76 20.72; H144 9.77 2.95 17.13; H145 9.03 2.94 18.74; H146 10.03 4.31 18.21"}, "reactions": [{"sort": "exchange of its NMe₂ with the face's O–H", "equation": "O–H* + Hf(NMe₂)₄ → O–Hf(NMe₂)₃* + HNMe₂", "reacting_bonds": {"where_the_path's_search_began": "at an OH bonded to one Si, with that group's own hydrogen", "bonds_to_form": ["H107–N130", "Hf110–O106"], "bonds_to_break": ["O106–H107"], "bonds_free_to_break_or_stay": ["Hf110–N130"]}, "outcome": "No barrier was found along this path. DFT followed it downhill to the reacted state. It starts 0.41 eV below the reactants apart, with the gas's nearest atom 2.8 Å from one of the surface's.", "values": [{"quantity": "reaction energy with all the products on the surface, from the reactants apart", "eV": {"r²SCAN+rVV10": -2.4, "HSE06-D3(BJ)": -2.5, "optB88-vdW": -2.61, "rev-vdW-DF2": -2.21, "ωB97M-V": -2.54}, "agreement": "The slab's 5 methods with dispersion agree on the sign, and span 0.40 eV, or 17% of r²SCAN+rVV10's value."}, {"quantity": "reaction energy with the by-product in the gas, from the reactants apart", "eV": {"r²SCAN+rVV10": -1.59, "HSE06-D3(BJ)": -1.75, "optB88-vdW": -1.76, "rev-vdW-DF2": -1.5, "ωB97M-V": -1.67}, "agreement": "The slab's 5 methods with dispersion agree on the sign, and span 0.26 eV, or 16% of r²SCAN+rVV10's value."}, {"quantity": "desorption energy of the by-product, which includes the surface's relaxation afterwards, with no barrier searched for", "eV": {"r²SCAN+rVV10": 0.82, "HSE06-D3(BJ)": 0.75, "optB88-vdW": 0.85, "rev-vdW-DF2": 0.71, "ωB97M-V": 0.87}, "agreement": "The slab's 5 methods with dispersion agree on the sign, and span 0.16 eV, or 20% of r²SCAN+rVV10's value."}], "states": [{"state": "the path's start", "is": "no minimum, but the point from which DFT's free relaxation began, as the potential's search placed it", "energy_eV": -0.41, "lengths_Å": {"H107–N130": 3.0, "Hf110–O106": 4.07, "O106–H107": 0.96, "Hf110–N130": 2.04}}, {"state": "the path's end", "is": "a minimum", "energy_eV": -2.4, "lengths_Å": {"H107–N130": 1.02, "Hf110–O106": 2.02, "O106–H107": 2.82, "Hf110–N130": 2.51}, "bonded_neighbours_Å": {"O106": "Si71 1.58, Hf110 2.02", "H107": "N130 1.02", "Hf110": "O106 2.02, N112 2.03, N121 2.05, N139 2.05, N130 2.51", "N130": "H107 1.02, C131 1.47, C129 1.47, Hf110 2.51"}, "bader_charges_e": {"O106": -1.56, "H107": 0.36, "Hf110": 2.5, "N130": -1.09}, "gap_eV": {"r²SCAN+rVV10": 3.09, "HSE06-D3(BJ)": 3.9}, "dipole_e_Å": -0.02}, {"state": "the surface after the step", "is": "a minimum", "lengths_Å": {"Hf110–O106": 1.98}, "bonded_neighbours_Å": {"O106": "Si71 1.59, Hf110 1.98", "Hf110": "O106 1.98, N121 2.01, N139 2.02, N112 2.02"}, "bader_charges_e": {"O106": -1.55, "Hf110": 2.46}, "gap_eV": {"r²SCAN+rVV10": 3.62, "HSE06-D3(BJ)": 4.44}, "band_edges_from_the_vacuum_eV": {"r²SCAN+rVV10": {"highest_filled": -4.81, "lowest_empty": -1.19}, "HSE06-D3(BJ)": {"highest_filled": -5.43, "lowest_empty": -0.99}}, "dipole_e_Å": 0.06}, {"state": "the leaving gas", "is": "a molecule of C₂H₇N", "lengths_Å": {"H107–N130": 1.01}, "bonded_neighbours_Å": {"H107": "N130 1.01", "N130": "H107 1.01, C129 1.45, C131 1.45"}, "bader_charges_e": {"H107": 0.34, "N130": -1.03}, "homo_lumo_gap_eV": {"r²SCAN+rVV10": 5.15, "HSE06-D3(BJ)": 5.6}}], "positions_Å": {"the surface after the step": "Si71 10.34 0.72 14.52; O106 11.24 0.89 15.81; Hf110 12.44 1.05 17.39; C111 10.45 2.71 18.83; N112 11.87 2.55 18.61; C113 12.65 3.53 19.34; H114 10.18 2.59 19.89; H115 10.09 3.69 18.50; H116 9.88 1.95 18.27; H117 12.36 4.56 19.07; H118 13.71 3.41 19.13; H119 12.51 3.43 20.43; C120 12.51 -1.82 17.71; N121 12.35 -0.62 18.51; C122 12.09 -0.90 19.90; H123 11.61 -2.45 17.73; H124 12.71 -1.56 16.66; H125 13.36 -2.43 18.05; H126 11.96 0.03 20.46; H127 12.92 -1.46 20.36; H128 11.18 -1.50 20.03; C138 14.68 2.25 15.79; N139 14.37 1.37 16.91; C140 15.57 0.87 17.55; H141 13.76 2.59 15.29; H142 15.22 3.16 16.12; H143 15.30 1.75 15.04; H144 15.31 0.18 18.35; H145 16.22 0.34 16.83; H146 16.17 1.69 17.98"}}], "rates": {"about": "Rates are by transition-state theory, from each named method's energies on r²SCAN+rVV10's structures, with a value for each temperature. The spread is the range of the methods' logarithms. rev-vdW-DF2 and optB88-vdW are close kin, so their agreement shows little. Gases are ideal, with their translation, rigid rotation, symmetry number and spin. Calculated vibrations are r²SCAN+rVV10's harmonic ones, of the whole molecule and of the surface's light atoms that it engages. A small imaginary one counts as real, and any under 50 cm⁻¹ is raised to that. Every site is taken to cover 0.2 nm², to match the calculated one, to ignore its neighbours and to trap each molecule that strikes it while it's empty. Desorption follows from that by detailed balance. “At once” marks a constant over kT/h, about 10¹³ s⁻¹, where this theory fails and no spread is given. A reaction's rate is how fast an unreacted site is converted for good, if that were its only reaction. A product can fall back until its by-product leaves, or until a further step uses it up, which is assumed to take a second. Only the time that a site spends unreacted is counted, so a rate can exceed that step's. A reaction with no barrier, whose product lies below the bound molecule, is taken straight from the gas, with no wait as that molecule, so its rate is an upper limit. The rate includes the wait for a molecule, so it can't exceed the collisions, and methods that all reach that limit may still differ on the barrier. Tunnelling, other conformers and a weakly bound molecule's free gliding are left out, so the spread isn't the whole error. These are single steps on an ideal face, and not rates of growth.", "celsius": [150, 250, 350, 450], "gas_pressure_Pa": 10, "log10_collisions_with_a_site_per_second": [4.1, 4.1, 4.0, 4.0], "the_whole_molecule": {"vibrations": "calculated", "entropy_of_adsorption_J_per_mol_K_at_250_C_and_1_bar": -275, "desorption": {"log10_prefactor_per_second_at_250_C": 22.2, "arrhenius_activation_energy_eV_at_250_C": {"r²SCAN+rVV10": 1.08, "optB88-vdW": 1.21, "HSE06-D3(BJ)": 1.07, "ωB97M-V": 1.21}, "log10_rate_constant_per_second": {"r²SCAN+rVV10": [9.4, 11.9, "at once", "at once"], "rev-vdW-DF2": [12.1, "at once", "at once", "at once"], "optB88-vdW": [7.8, 10.5, 12.4, "at once"], "HSE06-D3(BJ)": [9.4, 11.9, "at once", "at once"], "ωB97M-V": [7.8, 10.6, 12.5, "at once"], "spread": [4.3, null, null, null]}}, "log10_share_of_sites_taken_if_it_did_not_react": {"r²SCAN+rVV10": [-5.3, -7.8, -9.5, -10.7], "rev-vdW-DF2": [-8.0, -10.0, -11.3, -12.3], "optB88-vdW": [-3.6, -6.5, -8.4, -9.7], "HSE06-D3(BJ)": [-5.3, -7.8, -9.5, -10.7], "ωB97M-V": [-3.7, -6.5, -8.4, -9.8], "spread": [4.4, 3.5, 2.9, 2.6]}}, "reactions": [{"equation": "O–H* + Hf(NMe₂)₄ → O–Hf(NMe₂)₃* + HNMe₂", "note": "No barrier was found on the path to its product, so its rate is an upper limit.", "vibrations": "calculated", "desorption_of_its_by_product": {"log10_prefactor_per_second_at_250_C": 17.7, "arrhenius_activation_energy_eV_at_250_C": {"r²SCAN+rVV10": 0.69, "rev-vdW-DF2": 0.59, "optB88-vdW": 0.73, "HSE06-D3(BJ)": 0.62, "ωB97M-V": 0.75}, "log10_rate_constant_per_second": {"r²SCAN+rVV10": [9.4, 11.0, 12.1, 12.8], "rev-vdW-DF2": [10.7, 12.1, 13.0, "at once"], "optB88-vdW": [9.0, 10.7, 11.8, 12.6], "HSE06-D3(BJ)": [10.3, 11.7, 12.7, "at once"], "ωB97M-V": [8.7, 10.5, 11.6, 12.4], "spread": [2.0, 1.6, 1.4, null]}}, "log10_chance_that_a_colliding_molecule_reacts_before_it_leaves": {"r²SCAN+rVV10": [0.0, 0.0, 0.0, 0.0], "rev-vdW-DF2": [0.0, 0.0, 0.0, 0.0], "optB88-vdW": [0.0, 0.0, 0.0, 0.0], "HSE06-D3(BJ)": [0.0, 0.0, 0.0, 0.0], "ωB97M-V": [0.0, 0.0, 0.0, 0.0], "spread": [0.0, 0.0, 0.0, 0.0]}, "log10_rate_per_site_per_second": {"r²SCAN+rVV10": [4.1, 4.1, 4.0, 4.0], "rev-vdW-DF2": [4.1, 4.1, 4.0, 4.0], "optB88-vdW": [4.1, 4.1, 4.0, 4.0], "HSE06-D3(BJ)": [4.1, 4.1, 4.0, 4.0], "ωB97M-V": [4.1, 4.1, 4.0, 4.0], "spread": [0.0, 0.0, 0.0, 0.0]}}]}, "run_times": ["placing of the adsorbate's starts, by geometry alone: 7 s on 4 vCPUs (Intel Xeon).", "relaxations with a learned potential, and not DFT, 2 runs (146 atoms): 2 to 83 s each on one shared H100.", "anneals by molecular dynamics, and relaxations with a learned potential, and not DFT, 2 runs (136 to 146 atoms): 40 to 49 s each on one shared H100.", "search for poses with the learned potential PET-MAD-S 1.6.0 and D3 (146 atoms): 2,005 s on 16 vCPUs (AMD EPYC).", "r²SCAN+rVV10 relaxation, with the learned potential PET-MAD choosing the steps, 13 runs (109 to 146 atoms): 42 to 316 s each on 16 vCPUs (AMD EPYC).", "r²SCAN+rVV10 single point, with a search for lower electronic states, 10 runs (109 to 146 atoms): 48 to 150 s each on 16 vCPUs (AMD EPYC, Intel Xeon).", "r²SCAN+rVV10 relaxation of a molecule in the DFT code, with the learned potential PET-MAD choosing the steps (37 atoms): 101 s on 16 vCPUs (AMD EPYC).", "r²SCAN+rVV10 single point of a molecule in the DFT code, with a search for lower electronic states (37 atoms): 54 s on 16 vCPUs (AMD EPYC).", "search for the step's paths with the learned potential PET-MAD and D3(BJ) (146 atoms): 4,140 s on 16 vCPUs (AMD EPYC).", "first guesses at the step's saddles with the learned potential PET-MAD and D3(BJ) (146 atoms): 684 s on 16 vCPUs (AMD EPYC).", "searches for saddles and their ends with a learned potential, and not DFT, 3 runs (146 atoms): 37 to 341 s each on one shared H100.", "turning groups about their bonds, with no energies: 3 s on 4 vCPUs (AMD EPYC).", "checks of the proposed structures with the learned potential PET-MAD and D3(BJ) (146 atoms): 281 s on 8 vCPUs (Intel Xeon).", "r²SCAN+rVV10 search for saddles and their ends in the DFT code, with the learned potential PET-MAD choosing the steps (146 atoms): 2,654 s on 16 vCPUs (AMD EPYC).", "r²SCAN+rVV10 relaxation of a molecule in the DFT code, with the learned potential PET-MAD choosing the steps (10 atoms): 40 s on 8 vCPUs (AMD EPYC).", "r²SCAN+rVV10 single point of a molecule in the DFT code, with a search for lower electronic states (10 atoms): 34 s on 8 vCPUs (Intel Xeon).", "rev-vdW-DF2 single point of a molecule in the DFT code, with a search for lower electronic states (37 atoms): 31 s on 16 vCPUs (AMD EPYC).", "optB88-vdW single point of a molecule in the DFT code, with a search for lower electronic states (37 atoms): 23 s on 16 vCPUs (AMD EPYC).", "HSE06-D3(BJ) single point of a molecule in the DFT code, with a search for lower electronic states (37 atoms): 22 s on one H200.", "ωB97M-V single point of a molecule in the DFT code, with a search for lower electronic states (37 atoms): 55 s on one H200.", "rev-vdW-DF2 single point of a molecule in the DFT code, with a search for lower electronic states (10 atoms): 14 s on 8 vCPUs (AMD EPYC).", "optB88-vdW single point of a molecule in the DFT code, with a search for lower electronic states (10 atoms): 15 s on 8 vCPUs (AMD EPYC).", "HSE06-D3(BJ) single point of a molecule in the DFT code, with a search for lower electronic states (10 atoms): 17 s on 8 vCPUs (AMD EPYC).", "ωB97M-V single point of a molecule in the DFT code, with a search for lower electronic states (10 atoms): 88 s on 8 vCPUs (Intel Xeon).", "rev-vdW-DF2 single point, with a search for lower electronic states, 2 runs (109 to 146 atoms): 34 to 89 s each on 16 vCPUs (AMD EPYC, Intel Xeon).", "optB88-vdW single point, with a search for lower electronic states, 2 runs (109 to 146 atoms): 43 to 72 s each on 16 vCPUs (AMD EPYC).", "HSE06-D3(BJ) single point, with a search for lower electronic states, 2 runs (109 to 146 atoms): 15 to 16 s each on one H200.", "ωB97M-V single point, with a search for lower electronic states, 2 runs (109 to 146 atoms): 32 to 42 s each on one H200.", "rev-vdW-DF2 single points on 2 structures in the DFT code, with a search for lower electronic states (146 atoms): 162 s on 16 vCPUs (AMD EPYC).", "optB88-vdW single points on 2 structures in the DFT code, with a search for lower electronic states (146 atoms): 262 s on 16 vCPUs (AMD EPYC).", "HSE06-D3(BJ) single points on 2 structures in the DFT code, with a search for lower electronic states (146 atoms): 27 s on one H200.", "ωB97M-V single points on 2 structures in the DFT code, with a search for lower electronic states (146 atoms): 61 s on one H200.", "r²SCAN+rVV10 force constants by finite differences in the DFT code, 12 runs (37 to 146 atoms): 140 to 1,843 s each on 16 vCPUs (AMD EPYC, Intel Xeon).", "r²SCAN+rVV10 force constants by finite differences in the DFT code (10 atoms): 210 s on 8 vCPUs (AMD EPYC)."]}